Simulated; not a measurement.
{"formula": "Sr3Zn2Ga3", "space_group": "Cmcm", "property": "orbital make-up of the electronic states", "method": {"name": "r²SCAN, with Löwdin's projections of the states", "program": "our DFT code", "known_error": "In our tests on 61 crystals, our DFT code and VASP agreed within 0.05 eV on a centre and 1 point on a share nine times in ten, but another choice of orbitals often changes a share by 10 to 60% of itself, and typically moves a centre by 0.1 eV, or by 0.3 for an early metal's d and 0.7 for a metal's p."}, "notes": ["Our DFT code projects the states on free atoms' orbitals, made orthogonal by Löwdin's method, and our own script averages over energy, so counts and shares are approximate.", "A shell's centre is the mean energy of the middle 80% of its filled states, over all its element's atoms, and its marks are the means around their 10% and 90% points. Its count includes its share of the bonds, so a formally empty shell has one too.", "In our tests against measurement (in arXiv:1505.05245 and arXiv:2007.11150), r²SCAN put the d states of Zn and Cd 1.6 to 3.2 eV too high.", "Energies are from the Fermi level, and states are counted down to −17 eV. A shell may have gaps between its marks, so its centre is a mean and needn't be a level. Weight in a distant band can pull a mark far out, and the centre too.", "Densities of states are of both spins, and are converged to about 5%, except beside narrow peaks and in dips. Those at the Fermi level are averaged over about 0.1 eV, so beside a steep edge they take in its tail.", "The rest of the states lies in shells that aren't named, such as most elements' outer s, or in no orbital, as between the atoms. Most metals' empty p shells aren't projected on, so their neighbours' counts and shares take in part of that weight.", "The empty d shell of Sr is projected on for the shares, and not for the counts.", "The d shell of Sr is wide enough to take in part of the neighbours' states, so its weight at the Fermi level can be too high."], "values": {"filled_shells": {"Zn 3d": {"electrons_per_atom": 10.0, "centre_eV": -7.26, "lower_mark_eV": -7.5, "upper_mark_eV": -7.1}, "Ga 4s": {"electrons_per_atom": 1.5, "centre_eV": -5.96, "lower_mark_eV": -7.8, "upper_mark_eV": -2.5}, "Ga 4p": {"electrons_per_atom": 3.1, "centre_eV": -1.59, "lower_mark_eV": -4.8, "upper_mark_eV": -0.3}}, "states_at_the_fermi_level_per_eV_per_atom": 0.6, "mean_states_per_eV_per_atom_in_ranges_from_the_fermi_level": {"−1.5 to 0 eV": 0.59, "−0.3 to 0 eV": 0.57, "0 to 0.3 eV": 0.55, "0 to 1.5 eV": 0.43}, "shares_at_the_fermi_level_percent": {"Ga 4p": 54, "Sr 4d": 35, "Ga 4s": 2, "Zn 3d": 1, "the rest": 9}, "states_at_the_fermi_level_per_eV_per_atom_of_its_element": {"Sr 4d": 0.55, "Zn 3d": 0.013, "Ga 4s": 0.026, "Ga 4p": 0.86}}, "structure": {"cell": {"a": 4.661, "b": 11.089, "c": 15.707}, "sites": [["Sr", "4c", 0, 0.0956, 0.25], ["Sr", "8f", 0, 0.3873, 0.1043], ["Zn", "8f", 0, 0.3136, 0.6005], ["Ga", "4c", 0, 0.7967, 0.25], ["Ga", "8f", 0, 0.1049, 0.0391]], "relaxed_in": "r²SCAN", "starting_structure": "a calculated one from the Alexandria database"}, "ground_state": {"method": "r²SCAN", "program": "our DFT code", "energy_above_hull_meV_per_atom": 28, "magnetic_order": "none"}, "notes_on_the_results": {"notes": ["Within 1.5 eV of the Fermi level the density of states, per eV and atom and averaged over about 0.1 eV, is highest (0.76) at −0.75 eV. It stays above half of that from −1.58 to +0.33 eV, which reaches beyond those 1.5 eV. Within 1.5 eV of the Fermi level it is lowest (0.21) at +0.90 eV."]}, "run_times": {"this_property": ["Our DFT code, r²SCAN single point with density of states, 2 runs (16 atoms, 192 k-points, 1,125-point k-mesh for the density of states): 59 to 75 s each on 16 vCPUs (AMD EPYC).", "Of these, the runs added for the analysis of the shells (methods run: r²SCAN) used 16 vCPU-minutes.", "Of these, the runs added for the analysis of the Fermi level (methods run: r²SCAN) used 20 vCPU-minutes.", "A calculation may also rest on runs that weren't added for it."]}}